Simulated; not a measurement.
{"material": "amorphous SiO₂/largely crystalline HfO₂ with an oxide layer of 50% Mg and 50% Tm, at 3.6×10¹⁴ cations/cm²", "family": "thinner and thicker dipole layers between amorphous silica and largely crystalline hafnia", "design": {"dopant": "Mg", "codopant": "Tm", "share": 50, "cations": 4}, "added_cations_1e14_per_cm2": {"Mg": 1.81, "Tm": 1.81}, "method": "Learned potentials made this structure. NEP89 quenched the two films, and PET-MAD relaxed them, and then, with every mass set to 25 u, melted the middle of the stack at 5000 K, held it at 3200 K for 4.5 ps, cooled it to 1400 K in 9 ps and then to 100 K, and relaxed it. r²SCAN in our DFT code at 500 eV (PAW, Γ point, dipole correction) then relaxed it for up to 12 steps, towards 0.12 eV/Å. Atoms tagged 0 stayed where the potentials put them, and those tagged 2 moved as one body. The undoped stacks' and crystalline oxides' values were calculated beforehand in our DFT code, with the same PAW files. A threshold shift is the vacuum step of a blank, which is the same stack with a layer of HfO₂, less this stack's. The learned potential is poor for open 4f shells, so it melted Lu in place of Tm, and only the DFT relaxation tells the two apart. There Tm is trivalent, with its 4f electrons held in the core, so their levels are left out of the gap. The blank's layer has as many cations as this one. What HSE06 adds to the blank is taken from a blank with eight. No cell was tested for whether bonds still join the silica to the hafnia.", "check_against_measurements": "At this dose the method failed its check. With La, Al and Y, mean shifts from the blank were 0.165 V off, where predicting no shift gives 0.166, though the three came out in the measured order. From the stack with no layer, which wasn't the check's zero, they were 0.05 V off. The measured values were interpolated or scaled from other doses, and the other elements and quantities are unchecked at this one. Measured with Mg alone, in other stacks: −0.2 V (Ritzenthaler et al., ICICDT 2015) and −0.5 V (Sato et al., VLSI Symposium 2008), both at unknown doses. No measured shift was compared for Tm.", "limits": "There is no silicon channel, gate metal or fixed charge, and the layer was put at the interface by hand. The potentials have no explicit long-range electrostatics. PET-MAD's energies favour large dipoles more than r²SCAN's do, so it probably exaggerates differences between layers. The slab's free faces can set its gap. The melt's height is fixed by an assumed volume for each oxide, which the added thickness mostly repeats.", "note": "This is one small glass. Its step scatters from glass to glass by 0.6 to 1.2 V, depending on the layer, so only the mean of many is a prediction. A state's shares are as our DFT code divides it among the atoms, and another division would give other shares.", "caution": "Some of these results are doubtful; see the notes after them.", "zero_of_the_shifts": "The blank only adds HfO₂ to HfO₂, which should shift nothing, yet its vacuum step lies 0.21 ± 0.05 V from that of the stack with no layer, for an unknown cause. So the zero of these shifts is unsure by about that much, and those from the blank were mostly more negative than the measured ones.", "threshold_shift_of_all_cells_V": {"mean": -0.26, "standard_error": 0.084, "cells": 127, "mean_from_the_stack_with_no_layer": -0.047}, "r2SCAN": {"vacuum_step_hafnia_less_silica_eV": -1.654, "slab_gap_eV": 3.873, "highest_filled_state_shares": {"O": 0.94, "Si": 0.04, "Hf": 0.0, "Mg": 0.02, "Tm": 0.0}, "lowest_empty_state_shares": {"O": 0.4, "Si": 0.0, "Hf": 0.6, "Mg": 0.0, "Tm": 0.0}, "threshold_shift_V": 1.329, "largest_force_left_eV_per_angstrom": 0.102, "dopants": {"Mg": {"effective_coordination_number": 4.29, "oxygen_bond_angstrom": 2.062, "share_of_its_oxygens_on_Si": 0.8, "share_of_its_oxygens_on_Hf": 0.5}, "Tm": {"effective_coordination_number": 5.71, "oxygen_bond_angstrom": 2.269, "share_of_its_oxygens_on_Si": 0.54, "share_of_its_oxygens_on_Hf": 0.69}}, "Si_O_Si_bridges": 38, "oxygens_on_one_Si": 20, "O_O_bonds": 0}, "structure_from_the_learned_potentials": {"cell_angstrom": [10.5, 10.5, 28.0], "elements": "O Si O O O O Si O O O Si O O O Si O O Si O Si O Si O O O Si O Si Si O Si Si O O O O Si O O O O O Si O O O O O Si Si Si Si O O O O O O O O Si O O Si Si Si O O Si O Si O Hf O O O Hf Hf Hf O O O Hf Hf O O O Hf Hf O O Hf O O O O Hf O O Hf Hf Hf O O O O O O Hf O Hf O O O O O Hf O Hf Hf O Hf O Hf O O O O O O Hf O Hf O O O O O Hf Hf O O O O O Mg O O O Tm Mg O Tm", "tags": "101011110110010110111010100010111101110000100001001010100100000101101100222222211122122112121111122112221122211121212121212121212211221212111211111111111", "positions_angstrom": [[6.765, 4.57, 16.818], [9.276, 6.598, 8.959], [7.188, 10.255, 10.91], [2.996, 5.014, 5.242], [6.847, 2.384, 11.293], [5.321, 0.962, 13.714], [8.842, 5.422, 11.641], [10.147, 2.993, 13.494], [1.563, 6.036, 6.973], [8.581, 6.425, 10.4], [10.232, 1.69, 12.518], [9.256, 2.443, 7.526], [2.486, 1.594, 8.966], [2.744, 0.168, 14.381], [8.118, 1.306, 7.416], [0.725, 0.534, 13.004], [2.781, 5.956, 12.842], [5.619, 5.34, 8.513], [2.839, 0.271, 11.486], [3.44, 0.597, 9.989], [4.975, 5.893, 15.21], [3.418, 9.474, 7.496], [4.649, 4.157, 12.195], [8.483, 7.932, 8.441], [9.376, 8.924, 12.028], [4.455, 5.193, 5.945], [5.246, 6.572, 5.582], [1.819, 4.564, 6.309], [0.548, 9.431, 18.284], [4.248, 5.209, 7.603], [8.194, 10.022, 12.145], [0.648, 3.52, 10.441], [9.565, 6.149, 12.88], [9.898, 4.388, 10.997], [0.328, 7.123, 8.905], [4.778, 8.861, 13.972], [2.158, 10.297, 12.905], [2.077, 4.036, 11.092], [0.644, 3.569, 8.814], [4.739, 2.2, 7.659], [10.146, 8.079, 6.531], [4.772, 8.794, 6.92], [5.882, 10.022, 14.097], [6.522, 4.073, 7.994], [7.016, 1.912, 6.382], [3.622, 9.763, 9.099], [6.17, 6.789, 8.041], [4.946, 1.116, 10.197], [5.922, 2.996, 6.903], [5.887, 7.631, 6.667], [6.589, 1.192, 10.293], [8.675, 8.676, 7.015], [8.793, 0.975, 12.566], [8.685, 10.321, 7.064], [0.287, 2.057, 11.031], [0.257, 4.085, 6.206], [2.465, 3.141, 6.831], [7.332, 4.86, 12.045], [2.119, 8.528, 7.349], [7.323, 1.287, 8.83], [10.026, 3.853, 7.66], [3.101, 0.407, 6.763], [5.366, 3.873, 5.643], [5.799, 5.258, 11.638], [0.922, 7.451, 7.412], [5.414, 4.471, 15.942], [5.493, 6.653, 12.365], [9.201, 5.213, 8.06], [2.984, 4.412, 12.398], [5.465, 5.337, 10.084], [3.167, 1.871, 7.511], [7.318, 8.254, 6.177], [9.701, 2.401, 21.228], [8.346, 9.405, 22.689], [3.095, 5.901, 22.699], [8.346, 5.9, 22.69], [9.714, 5.9, 21.222], [7.044, 4.148, 22.328], [9.714, 9.402, 21.22], [9.449, 5.65, 18.863], [3.94, 0.751, 16.94], [6.774, 5.744, 19.25], [1.799, 7.65, 22.329], [7.051, 7.651, 22.32], [0.58, 6.031, 15.2], [8.287, 0.665, 20.738], [5.896, 2.403, 22.757], [0.72, 4.048, 14.758], [7.263, 7.52, 18.696], [3.038, 4.143, 20.748], [2.525, 3.54, 13.696], [1.791, 0.653, 22.336], [10.062, 4.069, 16.609], [3.271, 8.519, 16.697], [4.113, 2.406, 19.159], [1.856, 9.222, 19.172], [4.24, 6.991, 13.793], [0.643, 2.401, 22.758], [5.566, 4.148, 20.944], [7.794, 4.254, 18.56], [3.127, 4.119, 18.585], [4.461, 5.901, 21.226], [0.318, 4.148, 20.946], [5.906, 5.906, 22.748], [1.106, 0.248, 17.397], [1.512, 2.554, 15.816], [3.05, 7.653, 20.744], [5.565, 0.655, 20.944], [4.449, 2.402, 21.235], [9.648, 9.635, 19.051], [2.897, 0.805, 18.685], [5.382, 7.648, 17.906], [5.907, 9.4, 22.75], [6.902, 2.437, 18.642], [5.576, 7.653, 20.932], [9.497, 2.402, 19.027], [7.044, 0.654, 22.327], [4.06, 3.968, 16.795], [4.461, 9.403, 21.228], [8.01, 0.888, 18.689], [3.087, 2.404, 22.717], [3.186, 7.532, 18.525], [8.288, 4.142, 20.74], [0.113, 2.209, 17.304], [0.654, 5.904, 22.753], [4.277, 9.647, 19.081], [3.095, 9.404, 22.7], [1.806, 5.97, 18.015], [0.317, 0.655, 20.945], [3.036, 0.665, 20.749], [0.012, 7.899, 13.259], [1.694, 2.579, 18.522], [1.793, 4.148, 22.335], [8.338, 2.403, 22.708], [0.488, 8.254, 17.188], [0.328, 7.652, 20.935], [5.466, 3.319, 14.789], [8.301, 7.653, 20.735], [5.067, 9.516, 17.188], [10.438, 6.237, 17.174], [7.018, 9.669, 18.163], [0.653, 9.398, 22.751], [4.07, 5.819, 19.158], [7.324, 9.549, 13.463], [9.034, 0.836, 16.889], [1.732, 9.471, 15.74], [6.382, 9.957, 15.674], [8.451, 7.454, 17.08], [1.892, 8.66, 12.99], [3.647, 2.033, 15.16], [6.048, 2.633, 12.997], [10.188, 8.96, 14.837], [8.488, 9.383, 16.057]]}, "structure_after_r2SCAN": {"cell_angstrom": [10.5, 10.5, 28.0], "elements": "O Si O O O O Si O O O Si O O O Si O O Si O Si O Si O O O Si O Si Si O Si Si O O O O Si O O O O O Si O O O O O Si Si Si Si O O O O O O O O Si O O Si Si Si O O Si O Si O Hf O O O Hf Hf Hf O O O Hf Hf O O O Hf Hf O O Hf O O O O Hf O O Hf Hf Hf O O O O O O Hf O Hf O O O O O Hf O Hf Hf O Hf O Hf O O O O O O Hf O Hf O O O O O Hf Hf O O O O O Mg O O O Tm Mg O Tm", "tags": "101011110110010110111010100010111101110000100001001010100100000101101100222222211122122112121111122112221122211121212121212121212211221212111211111111111", "positions_angstrom": [[6.623, 4.938, 16.606], [9.276, 6.598, 8.959], [7.143, 10.211, 10.894], [2.996, 5.014, 5.242], [6.892, 2.41, 11.245], [5.333, 1.243, 13.603], [8.805, 5.356, 11.622], [10.109, 2.946, 13.41], [1.563, 6.036, 6.973], [8.606, 6.408, 10.413], [10.275, 1.646, 12.443], [9.256, 2.443, 7.526], [2.486, 1.594, 8.966], [2.76, 0.419, 14.317], [8.118, 1.306, 7.416], [0.721, 0.458, 12.966], [2.666, 6.187, 12.588], [5.619, 5.34, 8.513], [2.845, 0.247, 11.455], [3.455, 0.607, 9.971], [4.732, 6.225, 15.038], [3.418, 9.474, 7.496], [4.56, 4.323, 12.106], [8.483, 7.932, 8.441], [9.306, 8.751, 12.063], [4.455, 5.193, 5.945], [5.246, 6.572, 5.582], [1.819, 4.564, 6.309], [0.414, 9.718, 18.065], [4.248, 5.209, 7.603], [8.219, 9.954, 12.077], [0.62, 3.526, 10.42], [9.647, 5.945, 12.876], [9.764, 4.253, 10.942], [0.328, 7.123, 8.905], [4.716, 9.156, 13.537], [2.217, 10.363, 12.902], [2.015, 4.176, 10.983], [0.644, 3.569, 8.814], [4.739, 2.2, 7.659], [10.146, 8.079, 6.531], [4.772, 8.794, 6.92], [5.817, 10.26, 13.896], [6.522, 4.073, 7.994], [7.016, 1.912, 6.382], [3.622, 9.763, 9.099], [6.17, 6.789, 8.041], [4.952, 1.134, 10.198], [5.922, 2.996, 6.903], [5.887, 7.631, 6.667], [6.598, 1.188, 10.295], [8.675, 8.676, 7.015], [8.863, 0.914, 12.351], [8.685, 10.321, 7.064], [0.435, 2.04, 11.013], [0.257, 4.085, 6.206], [2.465, 3.141, 6.831], [7.248, 4.944, 12.09], [2.119, 8.528, 7.349], [7.323, 1.287, 8.83], [10.026, 3.853, 7.66], [3.101, 0.407, 6.763], [5.366, 3.873, 5.643], [5.734, 5.426, 11.638], [0.922, 7.451, 7.412], [5.264, 4.819, 15.738], [5.393, 6.83, 12.299], [9.201, 5.213, 8.06], [2.919, 4.625, 12.256], [5.497, 5.407, 10.072], [3.167, 1.871, 7.511], [7.318, 8.254, 6.177], [9.558, 2.69, 20.987], [8.204, 9.694, 22.448], [2.953, 6.19, 22.458], [8.203, 6.189, 22.449], [9.571, 6.189, 20.981], [6.902, 4.437, 22.087], [9.571, 9.691, 20.979], [9.346, 5.907, 18.643], [3.823, 1.044, 16.771], [6.666, 6.03, 19.056], [1.656, 7.939, 22.088], [6.908, 7.94, 22.079], [0.556, 6.377, 14.953], [8.145, 0.954, 20.498], [5.754, 2.692, 22.516], [0.551, 4.304, 14.493], [7.102, 7.805, 18.473], [2.895, 4.432, 20.507], [2.413, 3.811, 13.565], [1.649, 0.942, 22.095], [9.91, 4.38, 16.311], [3.15, 8.775, 16.478], [3.946, 2.694, 18.932], [1.71, 9.574, 18.979], [4.014, 7.327, 13.59], [0.501, 2.69, 22.517], [5.424, 4.437, 20.703], [7.645, 4.53, 18.335], [2.959, 4.396, 18.352], [4.319, 6.19, 20.985], [0.175, 4.437, 20.704], [5.763, 6.195, 22.507], [0.946, 0.51, 17.128], [1.398, 2.896, 15.628], [2.907, 7.942, 20.503], [5.423, 0.944, 20.703], [4.307, 2.691, 20.994], [9.504, 9.936, 18.809], [2.729, 1.094, 18.462], [5.227, 7.921, 17.719], [5.764, 9.688, 22.509], [6.751, 2.722, 18.384], [5.434, 7.942, 20.691], [9.343, 2.706, 18.762], [6.902, 0.943, 22.086], [3.933, 4.241, 16.58], [4.318, 9.692, 20.987], [7.868, 1.174, 18.437], [2.945, 2.693, 22.476], [3.041, 7.793, 18.305], [8.146, 4.431, 20.499], [-0.038, 2.49, 17.039], [0.512, 6.193, 22.512], [4.119, 9.915, 18.882], [2.952, 9.693, 22.459], [1.667, 6.197, 17.788], [0.175, 0.944, 20.704], [2.894, 0.954, 20.508], [0.073, 7.797, 13.343], [1.52, 2.841, 18.291], [1.65, 4.437, 22.094], [8.195, 2.692, 22.467], [0.412, 8.466, 17.064], [0.186, 7.941, 20.694], [5.383, 3.653, 14.609], [8.158, 7.942, 20.494], [4.905, 9.798, 17.013], [10.299, 6.494, 16.977], [6.869, 9.952, 17.961], [0.511, 9.687, 22.51], [3.926, 6.089, 18.919], [7.34, 9.728, 13.474], [8.879, 1.113, 16.627], [1.605, 9.677, 15.546], [6.185, 10.129, 15.493], [8.326, 7.725, 16.872], [1.993, 8.71, 13.196], [3.581, 2.356, 15.005], [6.096, 2.881, 12.9], [10.103, 9.049, 14.718], [8.33, 9.63, 15.781]]}, "notes_on_the_results": {"known_limit": "Where our DFT code holds a lanthanide's 4f shell in the core, it uses pslibrary's PAW files with an added f projector. That projector was set by agreement with VASP, so a repeat in VASP isn't wholly independent. "}, "run_times": ["melt and quench of 2 cells with the learned potential PET-MAD, 64 runs (153 atoms): 1,889 to 3,567 s each on 4 vCPUs (AMD EPYC, Intel Xeon).", "r²SCAN relaxation in our DFT code, 128 runs (153 atoms): 100 to 646 s each on 16 vCPUs (AMD EPYC, Intel Xeon).", "HSE06 single point in our DFT code, 4 runs (153 atoms): 414 to 759 s each on 16 vCPUs (AMD EPYC)."]}